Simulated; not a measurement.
{"formula": "SrIr3Si7", "space_group": "R-3c", "property": "Mössbauer parameters", "of": {"nucleus": "193Ir"}, "method": {"name": "r²SCAN", "program": "dft", "known_error": "These runs use's own PAW data, which differ from the ground state's."}, "notes": ["Spin–orbit coupling is left out, which can move the gradients at and beside Ir. In our tests it moved some heavy elements' by next to nothing, and Bi's in Bi₂Se₃ by over half.", "Where the asymmetry is near 1, the signs and Vzz's axis say little."], "values": {"sites": {"Ir": {"isomer_shift_mm_per_s": 0.39, "quadrupole_splitting_mm_per_s": 1.03, "Vzz_1e21_V_per_m2": 5.96, "asymmetry": 0.88, "Vzz_axis": "towards a neighbouring Si"}}}, "structure": {"cell": {"a": 7.666, "c": 20.2}, "sites": [["Sr", "6b", 0, 0, 0], ["Ir", "18e", 0.3186, 0, 0.25], ["Si", "6a", 0, 0, 0.25], ["Si", "36f", 0.0124, 0.1998, 0.1379]], "relaxed_in": "r²SCAN", "starting_structure": "a calculated one from the Alexandria database"}, "ground_state": {"method": "r²SCAN", "program": "dft", "energy_above_hull_meV_per_atom": 12, "magnetic_order": "none"}, "notes_on_the_results": {"notes": ["The parameters are for atoms at rest. Velocities are for the γ ray of 73 keV. The splitting has the sign of eQVzz, for the ground level's tabulated quadrupole moment Q of +751 mb (Stone, IAEA, INDC(NDS)-0833, 2021).", "By Löwdin's projections in the DFT code, Ir's d orbitals hold 8.08 electrons, and dxy + dx²−y² − (dxz + dyz)/2 − dz² is +0.12, with z along the axis of Vzz. These counts move charge from anions to cations, so they compare only between sites with like neighbours, and to about 0.03 electron. A positive imbalance makes Vzz more positive, but uneven p orbitals, which aren't counted, often outweigh it.", "The isomer shift is against Ir metal, from the density at the nucleus by a straight line that is fitted to the measured shifts of 7 sites. So few sites make the known error itself unsure, and five of them are complex ions, which we calculated in salts of our own choice."]}, "run_times": {"this_property": ["r²SCAN single point with electric field gradients (22 atoms, 700 k-points): 2.8 min on 4 vCPUs (Intel Xeon).", "r²SCAN single point with electric field gradients on a coarser k-mesh as a check (22 atoms, 320 k-points): 47 s on 4 vCPUs (Intel Xeon).", "r²SCAN single point (22 atoms, 320 k-points): 13 s on 16 vCPUs (AMD EPYC).", "Together these used 18 vCPU-minutes."]}}